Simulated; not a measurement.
{"material": "amorphous Ta₀.₇Ga₀.₃O₂.₂ on Si", "family": "amorphous insulators on silicon, germanium and other cubic channels", "design": {"channel": "Si", "host": "Ta", "guest": "Ga", "share": 0.3, "nitrogen": 0}, "what": "one periodic stack of amorphous Ta₀.₇Ga₀.₃O₂.₂ and Si(001), with two interfaces", "formula": "Ga11Ta25O95Si88", "method": "A stack is periodic, with two abrupt interfaces on Si(001), and has no native oxide, interlayer, hydrogen or fixed charge. The insulator has just enough extra anions to take the electrons of the faces' cut bonds. The insulator was melted and quenched between the faces by the learned potential PET-MAD, with every mass set to 25 u, under restraints that keep the channel whole, its back bonds free of anions, the anions apart and the film unpolarised. Then r²SCAN relaxed it for up to about eight steps at one k-point, with the channel's inner planes held, and lined up the two sides by the potentials at their atoms. The insulator's edges are medians over 6 cells of the glass alone, which PET-MAD quenched and r²SCAN relaxed. They are from PBE0 with 1/ε∞ of exact exchange, in one snapshot of PET-MAD's zero-point and 300 K vibrations. The channel's edges are HSE06's at r²SCAN's lattice, with the valence edge raised as spin–orbit coupling raises r²SCAN's. The code is our DFT code, but for the channel's lattice and spin–orbit shift and the glass's ε∞, which are VASP's.", "check_against_measurements": {"summary": "This method failed its check, against internal photoemission from one group on 12 channels and photoemission from seven groups on silicon. Between channels, a change in the insulator's conduction edge over the channel's valence edge was 0.68 eV off (root mean square), where 0.5 was allowed and predicting no change gives 0.70. A change of insulator was 0.69 eV off for electrons, against 0.64, and 0.87 for holes, against 0.92. Without silica, both were about twice as far off as predicting no change. Against internal photoemission, the conduction edges of insulators other than silica lay 0.5 eV too low on silicon, on average, and 0.5 eV too high on germanium. Barriers for holes were 0.7 eV too high on average, and Al₂O₃'s and HfO₂'s on silicon 0.9 to 2.3 eV too high. Nine of the alloy channels weren't compared, SiGe among them. The channel's gap, which the barrier for electrons subtracts, is unchecked, as are the density, the permittivity and the bonds.", "properties": {}}, "caveats": ["The potential feels no long-range field, and it sets where the ions near the interface end up, and so the interface's dipole. Melting eight pairs again in r²SCAN moved their mean barriers by up to 0.7 eV, and the standard errors leave that out.", "A stack has a gap if r²SCAN gives it over 0.3 eV at its one k-point. The others are averaged in, and the mean is unsound if they are the majority.", "By our own rule, a cell is partly crystallised if its cations' strongest Bragg peak is over half a perfect crystal's. Glassy ones have 0.15 to 0.4 of it, and some lie between.", "The hybrid's gaps of these glasses can miss those of real films by about 2 eV either way. Silica's is 9.9 eV against a measured 8.9 (Afanas'ev and Stesmans, 2000)."], "against_photoemission": "This very pair wasn't compared. In the check's Ta₂O₅ on Si, the barrier for holes is 0.53 eV above one group's measured value. This design may miss by another amount.", "this_stack": {"electron_barrier_ev": 1.107, "hole_barrier_ev": 3.83, "r2scan_gap_at_one_k_point_ev": 1.049}, "mean_of_all_stacks": {"electron_barrier_ev": 0.828, "hole_barrier_ev": 4.109, "percent_with_a_gap": 90.0}, "partly_crystallised": false, "strongest_bragg_peak_of_the_cations": 0.224, "mean_atom_of_the_channel_faces": {"bonds_to_insulator_anions": 2.062, "bonds_to_insulator_cations": 0.0, "bonds_along_the_face": 0.0, "share_with_under_four_bonds": 0.0}, "largest_force_left_ev_angstrom": 0.067, "quench_ps": 13.8, "structure_from_learned_potential": {"lattice_angstrom": [[10.88, 0.0, 0.0], [0.0, 10.88, 0.0], [0.0, 0.0, 32.226]], "sites_fractional": [["Si", 0.0272, 0.0031, 0.4279], ["Si", 0.2209, 0.2241, 0.4247], ["Si", 0.0137, 0.5186, 0.4227], ["Si", 0.2352, 0.7085, 0.4169], ["Si", 0.5272, 0.0186, 0.4166], ["Si", 0.7313, 0.2189, 0.4211], ["Si", 0.546, 0.5211, 0.4365], ["Si", 0.7238, 0.7411, 0.4204], ["Si", 0.1173, 0.3681, 0.3816], ["Si", 0.3706, 0.1259, 0.3818], ["Si", 0.1276, 0.8663, 0.3812], ["Si", 0.3864, 0.6054, 0.3794], ["Si", 0.6222, 0.3758, 0.3842], ["Si", 0.8811, 0.1121, 0.383], ["Si", 0.6278, 0.8771, 0.375], ["Si", 0.8699, 0.6257, 0.3811], ["Si", 0.995, 0.2456, 0.3387], ["Si", 0.2502, 0.9968, 0.3387], ["Si", 0.9963, 0.7497, 0.3383], ["Si", 0.2476, 0.4942, 0.3383], ["Si", 0.4969, 0.2528, 0.3395], ["Si", 0.7556, 0.0012, 0.3365], ["Si", 0.495, 0.7466, 0.3374], ["Si", 0.7483, 0.4965, 0.339], ["Si", 0.125, 0.125, 0.2954], ["Si", 0.375, 0.375, 0.2954], ["Si", 0.125, 0.625, 0.2954], ["Si", 0.375, 0.875, 0.2954], ["Si", 0.625, 0.125, 0.2954], ["Si", 0.875, 0.375, 0.2954], ["Si", 0.625, 0.625, 0.2954], ["Si", 0.875, 0.875, 0.2954], ["Si", 0.0, 0.0, 0.2532], ["Si", 0.25, 0.25, 0.2532], ["Si", 0.0, 0.5, 0.2532], ["Si", 0.25, 0.75, 0.2532], ["Si", 0.5, 0.0, 0.2532], ["Si", 0.75, 0.25, 0.2532], ["Si", 0.5, 0.5, 0.2532], ["Si", 0.75, 0.75, 0.2532], ["Si", 0.125, 0.375, 0.211], ["Si", 0.375, 0.125, 0.211], ["Si", 0.125, 0.875, 0.211], ["Si", 0.375, 0.625, 0.211], ["Si", 0.625, 0.375, 0.211], ["Si", 0.875, 0.125, 0.211], ["Si", 0.625, 0.875, 0.211], ["Si", 0.875, 0.625, 0.211], ["Si", 0.0, 0.25, 0.1688], ["Si", 0.25, 0.0, 0.1688], ["Si", 0.0, 0.75, 0.1688], ["Si", 0.25, 0.5, 0.1688], ["Si", 0.5, 0.25, 0.1688], ["Si", 0.75, 0.0, 0.1688], ["Si", 0.5, 0.75, 0.1688], ["Si", 0.75, 0.5, 0.1688], ["Si", 0.125, 0.125, 0.1266], ["Si", 0.375, 0.375, 0.1266], ["Si", 0.125, 0.625, 0.1266], ["Si", 0.375, 0.875, 0.1266], ["Si", 0.625, 0.125, 0.1266], ["Si", 0.875, 0.375, 0.1266], ["Si", 0.625, 0.625, 0.1266], ["Si", 0.875, 0.875, 0.1266], ["Si", 0.9956, 0.0086, 0.086], ["Si", 0.2506, 0.2502, 0.0846], ["Si", 0.0013, 0.5049, 0.0837], ["Si", 0.2476, 0.7509, 0.0833], ["Si", 0.5012, 0.0029, 0.085], ["Si", 0.7423, 0.2565, 0.0828], ["Si", 0.4993, 0.5047, 0.0824], ["Si", 0.7512, 0.7453, 0.0856], ["Si", 0.1326, 0.3817, 0.043], ["Si", 0.3856, 0.1374, 0.0425], ["Si", 0.1249, 0.8913, 0.0449], ["Si", 0.3752, 0.6298, 0.0393], ["Si", 0.6221, 0.3853, 0.0369], ["Si", 0.871, 0.1298, 0.0429], ["Si", 0.6217, 0.8666, 0.0462], ["Si", 0.8819, 0.6368, 0.0406], ["Si", 0.9812, 0.2809, 0.0055], ["Si", 0.2731, 0.9956, 0.005], ["Si", 0.9808, 0.7983, 0.002], ["Si", 0.2692, 0.4867, 0.9976], ["Si", 0.4768, 0.2783, 0.9936], ["Si", 0.7577, 0.9782, 0.0068], ["Si", 0.4759, 0.7824, 0.9984], ["Si", 0.7764, 0.4947, 0.9985], ["O", 0.3688, 0.3811, 0.9826], ["O", 0.6527, 0.7385, 0.6143], ["O", 0.3499, 0.9855, 0.5243], ["O", 0.5777, 0.5272, 0.5633], ["O", 0.2897, 0.0852, 0.6099], ["O", 0.6595, 0.4497, 0.6412], ["Ga", 0.0125, 0.8145, 0.6028], ["O", 0.6789, 0.6323, 0.6994], ["O", 0.9801, 0.0602, 0.7178], ["O", 0.5264, 0.746, 0.953], ["Ta", 0.9543, 0.3443, 0.8109], ["O", 0.9452, 0.4802, 0.4674], ["O", 0.1806, 0.219, 0.6635], ["O", 0.5998, 0.6618, 0.4326], ["O", 0.6055, 0.1833, 0.8699], ["O", 0.452, 0.9205, 0.7408], ["O", 0.4823, 0.9366, 0.456], ["O", 0.8583, 0.2363, 0.7838], ["O", 0.0835, 0.8471, 0.7531], ["Ga", 0.2992, 0.4385, 0.4877], ["O", 0.8924, 0.7049, 0.6228], ["O", 0.2093, 0.5903, 0.8011], ["O", 0.1249, 0.1141, 0.4389], ["O", 0.2185, 0.4977, 0.5299], ["Ta", 0.288, 0.0515, 0.9066], ["O", 0.9745, 0.1141, 0.6336], ["O", 0.7848, 0.8927, 0.6818], ["Ga", 0.0462, 0.7896, 0.7038], ["O", 0.9982, 0.5424, 0.9088], ["Ta", 0.5498, 0.5045, 0.6819], ["O", 0.2245, 0.4358, 0.7187], ["Ga", 0.1782, 0.6525, 0.5413], ["O", 0.4712, 0.0372, 0.8192], ["O", 0.227, 0.0649, 0.9618], ["Ta", 0.7813, 0.7708, 0.824], ["O", 0.8778, 0.3843, 0.9946], ["O", 0.6163, 0.3723, 0.8126], ["O", 0.782, 0.1957, 0.6948], ["O", 0.8639, 0.4657, 0.8391], ["O", 0.366, 0.8846, 0.9905], ["Ta", 0.4023, 0.8432, 0.4969], ["O", 0.5039, 0.4724, 0.7387], ["O", 0.8681, 0.8893, 0.9874], ["O", 0.1336, 0.6056, 0.4343], ["O", 0.1292, 0.3227, 0.7953], ["O", 0.7753, 0.3784, 0.55], ["Ta", 0.2626, 0.6568, 0.6404], ["O", 0.1335, 0.6808, 0.5971], ["Ta", 0.471, 0.8773, 0.796], ["Ta", 0.5532, 0.101, 0.6258], ["Ga", 0.6463, 0.386, 0.5886], ["O", 0.4414, 0.3587, 0.6702], ["O", 0.7139, 0.0625, 0.6328], ["Ga", 0.2366, 0.1856, 0.8087], ["O", 0.3029, 0.8333, 0.809], ["O", 0.6994, 0.6103, 0.7896], ["Ta", 0.8332, 0.5203, 0.8969], ["O", 0.2366, 0.478, 0.6301], ["Ta", 0.1406, 0.0499, 0.6426], ["O", 0.6518, 0.0271, 0.9763], ["Ta", 0.2706, 0.3614, 0.6705], ["Ta", 0.8334, 0.5789, 0.7482], ["Ta", 0.645, 0.6794, 0.5588], ["Ga", 0.3638, 0.0387, 0.7156], ["O", 0.0122, 0.0466, 0.8979], ["O", 0.2009, 0.5548, 0.959], ["O", 0.8276, 0.3501, 0.908], ["Ga", 0.1084, 0.0093, 0.7529], ["O", 0.9061, 0.6765, 0.7038], ["Ta", 0.771, 0.7374, 0.6604], ["O", 0.4351, 0.5113, 0.47], ["Ta", 0.9143, 0.805, 0.5056], ["Ta", 0.333, 0.6711, 0.8315], ["Ta", 0.0463, 0.9358, 0.8564], ["O", 0.6531, 0.8532, 0.7997], ["Ta", 0.322, 0.9332, 0.582], ["O", 0.9976, 0.2586, 0.8591], ["O", 0.8823, 0.9068, 0.8377], ["O", 0.6261, 0.119, 0.4351], ["O", 0.2924, 0.7671, 0.4601], ["O", 0.2678, 0.6645, 0.8875], ["O", 0.047, 0.7044, 0.5096], ["O", 0.4651, 0.6861, 0.7842], ["O", 0.7932, 0.662, 0.5313], ["O", 0.9835, 0.9353, 0.4711], ["O", 0.3837, 0.2726, 0.8049], ["O", 0.252, 0.1076, 0.7551], ["Ga", 0.7388, 0.2618, 0.7437], ["O", 0.7579, 0.5472, 0.9508], ["O", 0.023, 0.8916, 0.6567], ["O", 0.7879, 0.7917, 0.4625], ["O", 0.1717, 0.6853, 0.6857], ["O", 0.9792, 0.481, 0.7641], ["O", 0.5448, 0.7716, 0.5228], ["O", 0.0286, 0.2406, 0.9584], ["O", 0.6635, 0.4796, 0.4718], ["O", 0.3014, 0.7716, 0.5434], ["O", 0.4783, 0.7755, 0.8567], ["O", 0.1389, 0.9363, 0.5915], ["O", 0.7932, 0.2677, 0.4659], ["O", 0.8948, 0.7065, 0.7866], ["Ta", 0.8633, 0.0606, 0.6748], ["O", 0.2712, 0.291, 0.4662], ["Ta", 0.1215, 0.6631, 0.9178], ["O", 0.0613, 0.7659, 0.9604], ["O", 0.2244, 0.9813, 0.6876], ["O", 0.7605, 0.6673, 0.8721], ["O", 0.5219, 0.2153, 0.9509], ["O", 0.3343, 0.8073, 0.624], ["Ta", 0.5462, 0.5212, 0.7929], ["Ga", 0.1568, 0.473, 0.7677], ["Ga", 0.5329, 0.8307, 0.905], ["O", 0.4687, 0.103, 0.6762], ["O", 0.0462, 0.7654, 0.8753], ["O", 0.6095, 0.1752, 0.7633], ["O", 0.7542, 0.4291, 0.7347], ["O", 0.4946, 0.9707, 0.5928], ["O", 0.4346, 0.5229, 0.8375], ["O", 0.4501, 0.9995, 0.9132], ["Ta", 0.537, 0.2076, 0.8149], ["O", 0.7952, 0.1232, 0.9253], ["O", 0.558, 0.2462, 0.5942], ["O", 0.9123, 0.8721, 0.5579], ["O", 0.2161, 0.9188, 0.8837], ["Ta", 0.9337, 0.2074, 0.9114], ["O", 0.6642, 0.9316, 0.8965], ["Ta", 0.8014, 0.4162, 0.4945], ["Ta", 0.6222, 0.0872, 0.9191], ["O", 0.4296, 0.606, 0.6603], ["O", 0.2572, 0.1709, 0.8679], ["O", 0.1015, 0.0424, 0.8125]]}, "structure_after_r2scan": {"lattice_angstrom": [[10.88, 0.0, 0.0], [0.0, 10.88, 0.0], [0.0, 0.0, 32.226]], "sites_fractional": [["Si", 0.0299, 0.007, 0.4259], ["Si", 0.2222, 0.2274, 0.4227], ["Si", 0.019, 0.5157, 0.4217], ["Si", 0.2374, 0.7071, 0.4155], ["Si", 0.5273, 0.0195, 0.4136], ["Si", 0.7346, 0.2139, 0.419], ["Si", 0.5469, 0.5213, 0.4318], ["Si", 0.727, 0.7425, 0.4201], ["Si", 0.1188, 0.3684, 0.3797], ["Si", 0.3711, 0.128, 0.3806], ["Si", 0.129, 0.8659, 0.3812], ["Si", 0.3902, 0.605, 0.3794], ["Si", 0.6293, 0.3741, 0.3838], ["Si", 0.8837, 0.1102, 0.3814], ["Si", 0.6292, 0.8754, 0.374], ["Si", 0.8737, 0.6268, 0.3819], ["Si", 0.9955, 0.2456, 0.3376], ["Si", 0.2504, 0.9974, 0.3382], ["Si", 0.9975, 0.7505, 0.338], ["Si", 0.2495, 0.4958, 0.3378], ["Si", 0.4995, 0.2544, 0.339], ["Si", 0.7555, 0.0008, 0.3356], ["Si", 0.4957, 0.7462, 0.3367], ["Si", 0.7511, 0.4982, 0.339], ["Si", 0.125, 0.125, 0.2954], ["Si", 0.375, 0.375, 0.2954], ["Si", 0.125, 0.625, 0.2954], ["Si", 0.375, 0.875, 0.2954], ["Si", 0.625, 0.125, 0.2954], ["Si", 0.875, 0.375, 0.2954], ["Si", 0.625, 0.625, 0.2954], ["Si", 0.875, 0.875, 0.2954], ["Si", 0.0, 0.0, 0.2532], ["Si", 0.25, 0.25, 0.2532], ["Si", 0.0, 0.5, 0.2532], ["Si", 0.25, 0.75, 0.2532], ["Si", 0.5, 0.0, 0.2532], ["Si", 0.75, 0.25, 0.2532], ["Si", 0.5, 0.5, 0.2532], ["Si", 0.75, 0.75, 0.2532], ["Si", 0.125, 0.375, 0.211], ["Si", 0.375, 0.125, 0.211], ["Si", 0.125, 0.875, 0.211], ["Si", 0.375, 0.625, 0.211], ["Si", 0.625, 0.375, 0.211], ["Si", 0.875, 0.125, 0.211], ["Si", 0.625, 0.875, 0.211], ["Si", 0.875, 0.625, 0.211], ["Si", 0.0, 0.25, 0.1688], ["Si", 0.25, 0.0, 0.1688], ["Si", 0.0, 0.75, 0.1688], ["Si", 0.25, 0.5, 0.1688], ["Si", 0.5, 0.25, 0.1688], ["Si", 0.75, 0.0, 0.1688], ["Si", 0.5, 0.75, 0.1688], ["Si", 0.75, 0.5, 0.1688], ["Si", 0.125, 0.125, 0.1266], ["Si", 0.375, 0.375, 0.1266], ["Si", 0.125, 0.625, 0.1266], ["Si", 0.375, 0.875, 0.1266], ["Si", 0.625, 0.125, 0.1266], ["Si", 0.875, 0.375, 0.1266], ["Si", 0.625, 0.625, 0.1266], ["Si", 0.875, 0.875, 0.1266], ["Si", 0.9972, 0.006, 0.0861], ["Si", 0.2509, 0.2493, 0.0846], ["Si", 0.0012, 0.5035, 0.0836], ["Si", 0.248, 0.7495, 0.0837], ["Si", 0.501, 0.0021, 0.0849], ["Si", 0.7429, 0.255, 0.083], ["Si", 0.5002, 0.502, 0.0825], ["Si", 0.7503, 0.7454, 0.0853], ["Si", 0.1301, 0.3772, 0.0426], ["Si", 0.3828, 0.1336, 0.042], ["Si", 0.1235, 0.8862, 0.0446], ["Si", 0.3735, 0.6257, 0.04], ["Si", 0.6205, 0.3801, 0.0363], ["Si", 0.8707, 0.1262, 0.0437], ["Si", 0.6199, 0.8657, 0.0455], ["Si", 0.8795, 0.6331, 0.0401], ["Si", 0.9784, 0.2746, 0.0056], ["Si", 0.2707, 0.9905, 0.0049], ["Si", 0.979, 0.793, 0.002], ["Si", 0.2692, 0.4806, 0.9986], ["Si", 0.4745, 0.2723, 0.9934], ["Si", 0.7602, 0.9759, 0.0073], ["Si", 0.4732, 0.7769, 0.9994], ["Si", 0.7755, 0.4885, 0.9987], ["O", 0.3677, 0.3762, 0.982], ["O", 0.654, 0.7395, 0.6159], ["O", 0.3617, 0.9908, 0.5237], ["O", 0.5858, 0.5281, 0.5633], ["O", 0.2929, 0.0879, 0.6076], ["O", 0.6669, 0.446, 0.6395], ["Ga", 0.0156, 0.8156, 0.6009], ["O", 0.6868, 0.6239, 0.6988], ["O", 0.9898, 0.0539, 0.7168], ["O", 0.5203, 0.7366, 0.9537], ["Ta", 0.9619, 0.3363, 0.8106], ["O", 0.955, 0.4702, 0.4662], ["O", 0.1893, 0.2173, 0.6631], ["O", 0.6049, 0.6618, 0.4328], ["O", 0.6009, 0.1746, 0.8688], ["O", 0.4542, 0.9068, 0.739], ["O", 0.4812, 0.9382, 0.4534], ["O", 0.8643, 0.2277, 0.7842], ["O", 0.0905, 0.8354, 0.7502], ["Ga", 0.3035, 0.445, 0.4836], ["O", 0.8964, 0.706, 0.6218], ["O", 0.2169, 0.5743, 0.8006], ["O", 0.1267, 0.1179, 0.4376], ["O", 0.2297, 0.5089, 0.5267], ["Ta", 0.2849, 0.043, 0.9059], ["O", 0.9813, 0.1132, 0.633], ["O", 0.7905, 0.8865, 0.6835], ["Ga", 0.0512, 0.7832, 0.7004], ["O", 0.9952, 0.5339, 0.9103], ["Ta", 0.5548, 0.4991, 0.6796], ["O", 0.23, 0.4354, 0.7159], ["Ga", 0.1758, 0.6597, 0.5362], ["O", 0.4721, 0.0249, 0.8166], ["O", 0.2235, 0.0556, 0.9609], ["Ta", 0.7838, 0.7601, 0.8233], ["O", 0.8775, 0.3792, 0.9933], ["O", 0.6213, 0.3596, 0.8099], ["O", 0.7885, 0.1851, 0.6951], ["O", 0.8737, 0.4584, 0.8385], ["O", 0.3646, 0.88, 0.9905], ["Ta", 0.4038, 0.8463, 0.4943], ["O", 0.5093, 0.4648, 0.7363], ["O", 0.868, 0.8859, 0.9871], ["O", 0.142, 0.5991, 0.434], ["O", 0.1358, 0.3116, 0.793], ["O", 0.7843, 0.3775, 0.548], ["Ta", 0.2669, 0.6528, 0.6347], ["O", 0.1346, 0.6805, 0.5933], ["Ta", 0.4713, 0.8634, 0.7941], ["Ta", 0.5649, 0.0988, 0.6256], ["Ga", 0.6572, 0.3855, 0.5859], ["O", 0.448, 0.3525, 0.668], ["O", 0.7244, 0.0523, 0.6318], ["Ga", 0.243, 0.1759, 0.807], ["O", 0.3051, 0.8176, 0.8076], ["O", 0.7049, 0.5976, 0.7885], ["Ta", 0.8314, 0.5101, 0.8971], ["O", 0.2429, 0.4741, 0.6262], ["Ta", 0.1476, 0.0503, 0.6415], ["O", 0.6612, 0.0317, 0.9751], ["Ta", 0.2776, 0.3609, 0.6678], ["Ta", 0.8401, 0.5704, 0.7464], ["Ta", 0.6424, 0.6852, 0.5597], ["Ga", 0.3708, 0.0294, 0.7138], ["O", 0.0206, 0.0374, 0.8967], ["O", 0.2007, 0.5496, 0.9598], ["O", 0.8285, 0.3399, 0.9064], ["Ga", 0.1131, 0.9977, 0.7525], ["O", 0.9145, 0.6668, 0.7019], ["Ta", 0.7758, 0.7335, 0.6601], ["O", 0.4489, 0.5039, 0.4695], ["Ta", 0.9146, 0.8167, 0.5045], ["Ta", 0.3373, 0.6565, 0.8324], ["Ta", 0.0492, 0.923, 0.8557], ["O", 0.6537, 0.8406, 0.7996], ["Ta", 0.3286, 0.9354, 0.5796], ["O", 0.0051, 0.2517, 0.8589], ["O", 0.8834, 0.8967, 0.8374], ["O", 0.6262, 0.1178, 0.4328], ["O", 0.2942, 0.7637, 0.4591], ["O", 0.2651, 0.6484, 0.8865], ["O", 0.0413, 0.7082, 0.5059], ["O", 0.471, 0.6741, 0.7835], ["O", 0.791, 0.6865, 0.5341], ["O", 0.9848, 0.9446, 0.4699], ["O", 0.3889, 0.263, 0.8016], ["O", 0.2583, 0.0934, 0.7543], ["Ga", 0.7448, 0.2526, 0.7442], ["O", 0.756, 0.5388, 0.9503], ["O", 0.0241, 0.8917, 0.6552], ["O", 0.7871, 0.7995, 0.4622], ["O", 0.1784, 0.6862, 0.68], ["O", 0.9853, 0.473, 0.7629], ["O", 0.5375, 0.7745, 0.5241], ["O", 0.0224, 0.2278, 0.9588], ["O", 0.679, 0.4767, 0.4684], ["O", 0.2895, 0.7862, 0.5395], ["O", 0.476, 0.765, 0.857], ["O", 0.1475, 0.9343, 0.5921], ["O", 0.798, 0.2529, 0.4645], ["O", 0.8966, 0.7004, 0.7841], ["Ta", 0.8717, 0.0527, 0.674], ["O", 0.2697, 0.2964, 0.4643], ["Ta", 0.1198, 0.6528, 0.9186], ["O", 0.0563, 0.7592, 0.9594], ["O", 0.2338, 0.9737, 0.6844], ["O", 0.7602, 0.6561, 0.8705], ["O", 0.5181, 0.2082, 0.9502], ["O", 0.349, 0.7965, 0.6173], ["Ta", 0.5521, 0.5095, 0.7909], ["Ga", 0.1621, 0.4623, 0.7656], ["Ga", 0.528, 0.8205, 0.9057], ["O", 0.4783, 0.0961, 0.6758], ["O", 0.0466, 0.7536, 0.8742], ["O", 0.6184, 0.1603, 0.7629], ["O", 0.7617, 0.419, 0.7338], ["O", 0.5009, 0.9733, 0.5925], ["O", 0.443, 0.5122, 0.8368], ["O", 0.4466, 0.9911, 0.913], ["Ta", 0.5401, 0.1947, 0.8134], ["O", 0.7952, 0.1099, 0.9174], ["O", 0.5726, 0.2435, 0.5942], ["O", 0.9238, 0.8836, 0.5572], ["O", 0.2196, 0.9073, 0.8822], ["Ta", 0.9349, 0.1968, 0.9099], ["O", 0.6583, 0.9212, 0.8974], ["Ta", 0.8094, 0.4039, 0.4912], ["Ta", 0.6189, 0.0791, 0.9189], ["O", 0.434, 0.5989, 0.6579], ["O", 0.2618, 0.1601, 0.8654], ["O", 0.1028, 0.0287, 0.8111]]}, "definitions": "The barrier for holes is the channel's valence edge less the insulator's, and that for electrons is the insulator's conduction edge less the channel's. By our own rule, the glass's valence edge passes over one filled level for every 20 anions, which in oxides usually puts it 0.2 to 0.7 eV under the highest, and with nitrogen can put it further. Its conduction edge passes over up to as many empty levels that are spread over fewer than ten atoms.", "run_times": ["r²SCAN and HSE06 on the channel's crystal in our DFT code (8 atoms): 26 s on 16 vCPUs (Intel Xeon).", "melt, quench and vibrations of the glass with PET-MAD, 6 runs (96 atoms): 1,334 to 1,470 s each on 4 vCPUs (AMD EPYC).", "r²SCAN relaxation of the glass in our DFT code, 6 runs (96 atoms): 262 to 1,346 s each on 16 vCPUs (Intel Xeon).", "levels of the glass in our DFT code, once with HSE06 and twice with dielectric-dependent PBE0, 6 runs (96 atoms): 199 to 404 s each on 16 vCPUs (AMD EPYC).", "melt and quench of the insulator on the channel with PET-MAD, 10 runs (219 atoms): 536 to 1,409 s each on 16 vCPUs (AMD EPYC, Intel Xeon).", "r²SCAN relaxation of the stack in our DFT code, 10 runs (219 atoms): 137 to 430 s each on 16 vCPUs (AMD EPYC, Intel Xeon)."]}